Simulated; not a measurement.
{"formula": "LaOF", "space_group": "P4/nmm", "property": "spin–orbit splittings at the band edges", "method": {"name": "r²SCAN with spin–orbit coupling", "program": "dft", "known_error": "In our tests on 11 semiconductors with no atom heavier than tellurium, r²SCAN's split-off energies were typically 5% under the measured ones (in Carrier and Wei, arXiv:cond-mat/0403409), while its gaps are usually too narrow, and its spin splittings have had only one test against measurement (Sakano et al., arXiv:1205.3005)."}, "notes": ["The bands, and so the gap, were made self-consistent with spin–orbit coupling, with no atom moved.", "The crystal has an inversion, which with time reversal keeps every level twofold, so no band's spins are split.", "Coordinates of k are in the reciprocal axes of the conventional cell.", "The remaining notes are on the crystal's structure and ground state.", "The gap in r²SCAN is typically 20 to 30% too narrow, by our tests."], "values": {"r²SCAN_gap_without_the_coupling_eV": 5.05, "r²SCAN_gap_with_the_coupling_eV": 5.05, "valence_top_at": "near k = (0.27, 0.27, 0.48)", "conduction_bottom_at": "near k = (0.42, 0.42, 0.5)", "valence_spin_splitting_meV": 0, "valence_spin_splitting_coefficient_α_eV_Å": 0, "conduction_spin_splitting_meV": 0, "conduction_spin_splitting_coefficient_α_eV_Å": 0}, "structure": {"origin_choice": 2, "cell": {"a": 4.077, "c": 5.826}, "sites": [["La", "2c", 0.25, 0.25, 0.2156], ["O", "2a", 0.75, 0.25, 0], ["F", "2b", 0.75, 0.25, 0.5]], "relaxed_in": "r²SCAN", "starting_structure": "a guess, made by putting other elements into another crystal's structure, and relaxing or resizing it with learned potentials"}, "ground_state": {"method": "r²SCAN", "program": "dft", "energy_above_hull_meV_per_atom": 0, "magnetic_order": "none"}, "notes_on_the_results": {"notes": ["Without the coupling, neither edge is a threefold level that lies clear of the other bands, so no split-off energy is given.", "The remaining notes are on the crystal's structure and ground state.", "The crystal's relaxation began in space group P2_1/c with 12 atoms in the primitive cell, and ended within 0.03 Å of the higher symmetry of space group P4/nmm."]}, "run_times": {"this_property": ["r²SCAN+SOC single point with band energies (6 atoms, 96 k-points, with a search for the band edges over many further k-points): 5 s on 16 vCPUs (AMD EPYC)."]}}